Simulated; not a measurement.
{"formula": "Tl2MnGeBr6", "space_group": "R-3", "property": "effective masses", "method": {"name": "r²SCAN+U+rVV10 without spin–orbit coupling or phonons, as the bare bands' conductivity masses, averaged over each edge's carriers at 300 K", "program": "The DFT code and BoltzTraP2 26.3.1", "known_error": "We have no test on magnets, whose masses depend strongly on the functional and the U."}, "notes": ["A carrier's mass is the harmonic mean over directions.", "The distance to the next band is the least at one k-point, among the states within 0.1 eV of the edge.", "The masses are averaged over magnetic domains.", "Spin–orbit coupling on its heavy atoms can change the masses markedly.", "The moments are held in their order, which a real crystal may have lost at 300 K. Another order, even of nearly the same energy, can halve or double a heavy mass.", "These masses can depend strongly on the U, and with the same U two codes differed by a quarter in one of our tests. Real carriers in such a crystal may hop as small polarons, which are left out.", "The remaining notes are on the crystal's structure and ground state.", "In our tests on five chlorides and bromides, the gap in r²SCAN with a U was up to 1.5 eV too narrow.", "r²SCAN+U+rVV10 can choose the wrong magnetic order, or give one to a crystal that really has none."], "values": {"electron_mass_mₑ": 0.55, "electron_masses_by_direction_mₑ": {"in the ab plane": 0.6, "along c": 0.46}, "electron_density_of_states_mass_mₑ": 0.99, "effective_density_of_conduction_states_at_300_K_per_cm3": 2.5e+19, "distance_to_the_next_conduction_band_of_its_spin_eV": 0.44, "hole_mass_mₑ": 1.3, "hole_masses_by_direction_mₑ": {"in the ab plane": 1.3, "along c": 1.4}, "hole_density_of_states_mass_mₑ": 1.7, "effective_density_of_valence_states_at_300_K_per_cm3": 5.5e+19, "distance_to_the_next_valence_band_of_its_spin_eV": 0.29}, "structure": {"cell": {"a": 7.622, "c": 17.997}, "sites": [["Tl", "6c", 0, 0, 0.2464], ["Mn", "3a", 0, 0, 0], ["Ge", "3b", 0, 0, 0.5], ["Br", "18f", 0.0082, 0.4354, 0.7494]], "relaxed_in": "r²SCAN+U+rVV10 (U = 1.7 eV on Mn)", "starting_structure": "a calculated one from the Alexandria database"}, "ground_state": {"method": "r²SCAN+U+rVV10", "program": "dft", "energy_above_hull_meV_per_atom": 48, "magnetic_order": "antiferromagnetic"}, "notes_on_the_results": {"notes": ["The magnetic cell is twice as large as the crystal's primitive cell. That folds the bands, so the next band can be the same one, brought from another wavevector."]}, "run_times": {"this_property": ["r²SCAN+U+rVV10 single point with band energies, 6 runs (20 atoms, 108 k-points, spin-polarised): from 22 s (bands at 56 k-points) to 4.2 min (bands at 320 k-points) on 16 vCPUs, summing to 12 min.", "BoltzTraP2, band interpolation and Boltzmann transport (20 atoms, 8 bands, 674 irreducible k-points): 24 s on 4 vCPUs (AMD EPYC).", "Together these used 3.2 vCPU-hours."]}}